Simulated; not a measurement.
{"formula": "Na5P3O10", "space_group": "C2/c", "property": "electric field gradients and quadrupole couplings", "method": {"name": "r²SCAN", "program": "dft", "known_error": "In our tests on 74 crystals, 83 quadrupole couplings of various elements lay typically 10% from the measured ones, and within 25% four times in five, though small ones can be far off."}, "notes": ["The gradients are for atoms at rest. Vzz is the tensor's principal value of largest size. A coupling is the size of eQVzz/h, for the isotope's tabulated quadrupole moment Q (Stone, IAEA, INDC(NDS)-0833, 2021). A site's number counts its element's sites in the structure's order.", "The remaining notes are on the crystal's structure and ground state.", "The gap in r²SCAN is typically 20 to 30% too narrow, by our tests."], "caution": "Some of these results are doubtful; see the notes after them.", "values": {"sites": {"Na1": {"Vzz_1e21_V_per_m2": 2.1, "asymmetry": 0.4, "Vzz_axis": "at 88° to its shortest bond (to O)", "isotope": "23Na", "quadrupole_coupling_size_MHz": 5.28, "highest_NQR_line_MHz": 2.71}, "Na2": {"Vzz_1e21_V_per_m2": -1.34, "asymmetry": 0.2, "Vzz_axis": "towards a neighbouring O", "isotope": "23Na", "quadrupole_coupling_size_MHz": 3.37, "highest_NQR_line_MHz": 1.69}, "Na3": {"Vzz_1e21_V_per_m2": -0.6, "asymmetry": 0.91, "Vzz_axis": "at 80° to its shortest bond (to O)", "isotope": "23Na", "quadrupole_coupling_size_MHz": 1.5, "highest_NQR_line_MHz": 0.85}, "P1": {"Vzz_1e21_V_per_m2": -6.35, "asymmetry": 0.49}, "P2": {"Vzz_1e21_V_per_m2": 8.81, "asymmetry": 0.08}, "O1": {"Vzz_1e21_V_per_m2": 8.08, "asymmetry": 0.16, "isotope": "17O", "quadrupole_coupling_size_MHz": 5.0, "highest_NQR_line_MHz": 1.49}, "O2": {"Vzz_1e21_V_per_m2": 11.4, "asymmetry": 0.76, "isotope": "17O", "quadrupole_coupling_size_MHz": 7.03, "highest_NQR_line_MHz": 1.93}, "O3": {"Vzz_1e21_V_per_m2": 8.03, "asymmetry": 0.19, "isotope": "17O", "quadrupole_coupling_size_MHz": 4.97, "highest_NQR_line_MHz": 1.48}, "O4": {"Vzz_1e21_V_per_m2": 8.28, "asymmetry": 0.26, "isotope": "17O", "quadrupole_coupling_size_MHz": 5.12, "highest_NQR_line_MHz": 1.52}, "O5": {"Vzz_1e21_V_per_m2": 8.07, "asymmetry": 0.22, "isotope": "17O", "quadrupole_coupling_size_MHz": 4.99, "highest_NQR_line_MHz": 1.48}}}, "structure": {"cell": {"a": 15.918, "b": 5.201, "c": 11.186, "beta": 92.75}, "sites": [["Na", "4c", 0.25, 0.25, 0], ["Na", "8f", 0.038, 0.2395, 0.9603], ["Na", "8f", 0.1586, 0.2334, 0.7084], ["P", "4e", 0, 0.1977, 0.25], ["P", "8f", 0.1468, 0.3034, 0.4015], ["O", "8f", 0.0393, 0.0483, 0.1525], ["O", "8f", 0.0664, 0.399, 0.3071], ["O", "8f", 0.1186, 0.4094, 0.5197], ["O", "8f", 0.1501, 0.0135, 0.3931], ["O", "8f", 0.22, 0.447, 0.3525]], "relaxed_in": "r²SCAN", "starting_structure": "a measured one from the Crystallography Open Database"}, "ground_state": {"method": "r²SCAN", "program": "dft", "energy_above_hull_meV_per_atom": 0, "magnetic_order": "none"}, "notes_on_the_results": {"notes": ["Where the asymmetry is near 1, Vzz's sign and axis say little.", "The remaining notes are on the crystal's structure and ground state.", "Another structure of this formula, a measured one (COD 2310801) in space group C2/c too but with its atoms arranged differently, lies 7 meV per atom above the crystal."]}, "run_times": {"this_property": ["r²SCAN single point with electric field gradients (36 atoms, 96 k-points): 11 s on 16 vCPUs (AMD EPYC)."]}}